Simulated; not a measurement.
{"formula": "Y6Fe23", "space_group": "Fm-3m", "property": "Bader charges", "method": {"name": "r²SCAN, with Bader's analysis of the density", "program": "our DFT code", "known_error": "In our tests on over 100 crystals, our DFT code's and VASP's mean charges of an element differed by 0.01 e in the median, and by about 0.3 e at most, in perchlorates, where our DFT code's match a calculation with all the electrons."}, "notes": ["Sites are numbered by element in the order of the structure's list, and are given only where an element's atoms differ by 0.05 e or more.", "A Bader charge is not an oxidation state: in a salt it's usually smaller, and in an alloy it also counts how the atoms share the space.", "Our own script averages the atoms' charges, and gives any maximum of the density on a bond between two like atoms of a non-metal or metalloid to those atoms.", "Electrons between the atoms, as in an electride, count as an atom's unless the density has a maximum there.", "The remaining notes are on the crystal's structure and ground state.", "r²SCAN can give a metal moments that are too large, or that the real one lacks, and can choose the wrong order."], "values": {"mean_charges_e": {"Y": 1.45, "Fe": -0.37}, "charges_of_unlike_sites_e": {"Fe1": -0.45, "Fe2": -0.45, "Fe3": -0.25, "Fe4": -0.43}, "mean_basin_volumes_Å3": {"Y": 16.2, "Fe": 15.0}, "electrons_outside_the_atoms_per_formula_unit": 0.12}, "structure": {"cell": {"a": 12.107}, "sites": [["Y", "24e", 0.2899, 0, 0], ["Fe", "4a", 0, 0, 0], ["Fe", "24d", 0, 0.25, 0.25], ["Fe", "32f", 0.1229, 0.1229, 0.1229], ["Fe", "32f", 0.3237, 0.3237, 0.3237]], "relaxed_in": "r²SCAN", "starting_structure": "a measured one from the Crystallography Open Database"}, "ground_state": {"method": "r²SCAN", "program": "our DFT code", "energy_above_hull_meV_per_atom": 0, "magnetic_order": "ferromagnetic"}, "notes_on_the_results": {"notes": ["The density has maxima away from the nuclei, whose 0.12 electrons per formula unit belong to no atom."]}, "run_times": {"this_property": ["Our DFT code, r²SCAN single point with Bader charges (29 atoms, 6×6×6 k-mesh, spin-polarised): 62 s on 16 vCPUs (AMD EPYC)."]}}